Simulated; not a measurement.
{"formula": "MgHfZrZn", "space_group": "P4mm", "property": "magnetic moments under pressure", "method": {"name": "r²SCAN, from cells of slightly less and more volume with the shape and atoms relaxed, at 0 K", "program": "dft", "known_error": "In our tests of r²SCAN on three strongly magnetic metals, the net moment's fall with pressure was within 12% of the measured one in two of them, but three times too small in YFe₂, and in 29 crystals whose d ln m/d ln V was 1 or more, another meta-GGA found no magnetic order in half, and typically differed by a factor of two in the rest."}, "notes": ["The values leave out spin–orbit coupling."], "caution": "The crystal's structure or ground state is in some doubt; see the notes after the results.", "values": {"log_moment_slope_with_log_volume": null, "hydrostatic_bulk_modulus_GPa": 79.6}, "structure": {"cell": {"a": 3.131, "c": 8.232}, "sites": [["Mg", "1a", 0, 0, 0], ["Hf", "1b", 0.5, 0.5, 0.287], ["Zr", "1a", 0, 0, 0.5565], ["Zn", "1b", 0.5, 0.5, 0.7914]], "relaxed_in": "r²SCAN", "starting_structure": "a calculated one from the Alexandria database"}, "ground_state": {"method": "r²SCAN", "program": "dft", "energy_above_hull_meV_per_atom": 66, "magnetic_order": "ferromagnetic", "kind_of_order_is_decided_in_this_method": false}, "notes_on_the_results": {"notes": ["With 2% less and more volume (steps of 0.02 in ln V), and the shape and atoms relaxed, in the same magnetic order, the pressure changes by +1.67 and −1.51 GPa, which is a bulk modulus of 79.6 GPa. Each 1% of volume changes a by 0.39% and c by 0.21%.", "The moments are too weak for a slope, at 0.039 μB per atom. From the squeezed cell to the stretched one, the integral of the spin density's size is 0.040, 0.039 and 0.027 μB per atom.", "The remaining notes are on the crystal's structure and ground state.", "The magnetic order is undecided, since the lowest states are too close to rank with confidence. DFT often gives a metal weak moments that the real one lacks, so this one's may not be real."]}, "run_times": {"this_property": ["r²SCAN relaxation in a fixed cell, 7 runs (4 atoms, 2,560 k-points, spin-polarised): from 26 s (3 steps) to 38 s (4 steps) on 16 vCPUs, summing to 3.9 min."]}}